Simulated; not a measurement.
{"formula": "In2(CN2)3", "space_group": "R-3c", "property": "self-trapping of a carrier as a small polaron", "of": {"carrier": "electron"}, "method": {"name": "r²SCAN supercell at one k-point, searched from several distortions in PBEsol, with the carrier's self-interaction avoided by taking its energy from an orbital of the distorted, neutral cell and its forces from a run with a twentieth of it, and corrected for the cell's size", "program": "VASP 6.6.1, with our DFT code for the permittivities, and pydefect 0.10.1 for the correction", "known_error": "In 34 cases in oxides and halides, of which only three were free holes, it agreed with measurement on whether a carrier traps itself."}, "notes": ["A starting distortion around a single atom was calculated for In and C, and for no other element.", "The remaining notes are on the crystal's structure and ground state.", "The gap in r²SCAN is typically 20 to 30% too narrow, by our tests."], "structure": {"cell": {"a": 6.094, "c": 28.914}, "sites": [["In", "12c", 0, 0, 0.1638], ["C", "18e", 0.303, 0, 0.25], ["N", "36f", 0.0047, 0.3987, 0.9574]], "relaxed_in": "r²SCAN", "starting_structure": "a calculated one from the Alexandria database"}, "values": {"trapping_energy_eV": 0.0}, "ground_state": {"method": "r²SCAN", "program": "our DFT code", "energy_above_hull_meV_per_atom": 0, "magnetic_order": "none"}, "notes_on_the_results": {"notes": ["The supercell has 66 atoms, and its images lie 10.3 Å apart. In that cell, at one mean-value k-point, away from Γ, VASP relaxed three starting distortions with PBEsol, and then with r²SCAN the two lowest that stayed localised. In r²SCAN, at that k-point, the undistorted cell's lowest empty orbital is 47% on In, 28% on C and 26% on N, counting only what lies within spheres about the atoms, which would miss much of it if it is s-like. The electron's level is the energy of the lowest empty orbital of the distorted, neutral cell.", "A localised electron is only metastable, and costs 0.19 eV more than a free one at the conduction-band bottom. So the trapping energy is given as 0. Its level lies 0.19 eV below that edge, and the distortion costs 0.38 eV.", "16% of its orbital is on one In, with 15% on another In, 4.9 Å away. The first In's 6 bonds to N, of 2.21 to 2.27 Å, lengthen by between 0.01 and 0.05 Å.", "These energies already include pydefect's correction for the cell's small size, mostly for the ions' polarisation beyond it. It lowers the electron's energy by 0.26 eV and deepens its level by 0.49 eV, but those parts depend on the supercell, and only the totals belong to the crystal. The correction uses a high-frequency permittivity of 3.0 to 5.4 by axis, and a static permittivity of 6.3 to 14.2 by axis."]}, "run_times": {"this_property": ["Our DFT code, r²SCAN single point (22 atoms, 32 k-points): 6 s on 4 vCPUs (Intel Xeon Platinum 8375C).", "Our DFT code, r²SCAN DFPT Γ-point phonons, permittivity and Born charges with their ground state (22 atoms, 49 k-points, further k-points of its own for the field's response): 2.1 min on 4 vCPUs (AMD EPYC).", "pydefect, finite-size charge corrections, 5 runs: 4 to 8 s each on 4 vCPUs (Intel Xeon), summing to 31 s."]}}